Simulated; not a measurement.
{"material": "amorphous SiO₂/largely crystalline HfO₂ with an oxide layer of 50% C and 50% Ca", "family": "dipole layers between amorphous silica and largely crystalline hafnia", "design": {"dopant": "C", "codopant": "Ca", "share": 50}, "added_cations_1e14_per_cm2": {"C": 3.63, "Ca": 3.63}, "method": "Learned potentials made this structure. NEP89 quenched the two films, and PET-MAD relaxed them, and then, with every mass set to 25 u, melted the middle of the stack at 5000 K, held it at 3200 K for 4.5 ps, cooled it to 1400 K in 9 ps and then to 100 K, and relaxed it. r²SCAN at 500 eV (PAW, Γ point, dipole correction) then relaxed it for up to 12 steps, towards 0.12 eV/Å. Atoms tagged 0 stayed where the potentials put them, and those tagged 2 moved as one body. The undoped stacks' and crystalline oxides' values were calculated beforehand in the DFT code, with the same PAW files. A threshold shift is the vacuum step of a blank, which is the same stack with a layer of HfO₂, less this stack's. In trials with C alone, no chain of bonds joined the silica to the hafnia in 12 of 16 cells. The shift of such a cell is that of two separate faces with the oxide between them, and not of a bonded gate stack. About half of the carbon was free CO₂.", "check_against_measurements": "This method missed its check: for six elements, differences between mean shifts were 0.32 V off, where 0.25 was allowed and predicting no change gives 0.44. That supports a large change's direction, and not its size. The other quantities are unchecked. No measured shift was compared for C. No measured shift was compared for Ca.", "limits": "There is no silicon channel, gate metal or fixed charge, and the layer was put at the interface by hand. The potentials have no explicit long-range electrostatics. PET-MAD's energies favour large dipoles more than r²SCAN's do, so it probably exaggerates differences between layers. The slab's free faces can set its gap. The melt's height is fixed by an assumed volume for each oxide, which the added thickness mostly repeats.", "note": "This is one small glass. Its step scatters from glass to glass by 0.6 to 1.2 V, depending on the layer, so only the mean of many is a prediction. A state's shares are as the DFT code divides it among the atoms, and another division would give other shares.", "zero_of_the_shifts": "The blank only adds HfO₂ to HfO₂, which should shift nothing, yet its vacuum step lies 0.26 ± 0.05 V from that of the stack with no layer, for an unknown cause. So the zero of these shifts is unsure by about that much, and those from the blank were mostly more negative than the measured ones.", "threshold_shift_of_all_cells_V": {"mean": -0.777, "standard_error": 0.092, "cells": 124, "mean_from_the_stack_with_no_layer": -0.517}, "r2SCAN": {"vacuum_step_hafnia_less_silica_eV": 1.279, "slab_gap_eV": 2.794, "highest_filled_state_shares": {"O": 0.96, "Si": 0.0, "Hf": 0.04, "Ca": 0.0, "C": 0.0}, "lowest_empty_state_shares": {"O": 0.66, "Si": 0.29, "Hf": 0.0, "Ca": 0.04, "C": 0.0}, "threshold_shift_V": -2.829, "largest_force_left_eV_per_angstrom": 0.521, "dopants": {"C": {"effective_coordination_number": 2.23, "oxygen_bond_angstrom": 1.192, "share_of_its_oxygens_on_Si": 0.0, "share_of_its_oxygens_on_Hf": 0.33}, "Ca": {"effective_coordination_number": 4.25, "oxygen_bond_angstrom": 2.312, "share_of_its_oxygens_on_Si": 0.42, "share_of_its_oxygens_on_Hf": 0.47}}, "Si_O_Si_bridges": 46, "oxygens_on_one_Si": 4, "O_O_bonds": 0}, "structure_from_the_learned_potentials": {"cell_angstrom": [10.5, 10.5, 30.0], "elements": "O O Si O O O O O O O Si O O O Si Si O O Si Si O O Si Si O O Si O Si Si O Si Si Si Si Si O Si Si O Si O Si O O O O O Si O O O O O O Si O O O O O O O Si O O Si O O O O O Hf O O Hf O O O O O Hf Hf Hf O Hf O O O O Hf O O O Hf O O Hf Hf O O O O O O O Hf O O O Hf Hf Hf O O O O O O O O Hf O O O Hf Hf Hf O Hf O Hf O O Hf O O O O Hf Hf Hf O O Ca C C O Ca O Ca O O O O C O O Ca O O C O O", "tags": "01011101001011010000100101111100011100000000010100001111011111011111100021121221221111222221221111221121121221112112212122112112122221121122122111111111111111111111", "positions_angstrom": [[8.918, 8.432, 8.566], [2.229, 8.238, 11.561], [9.775, 1.052, 7.332], [8.657, 9.247, 13.331], [1.975, 5.706, 11.945], [8.206, 8.028, 10.934], [4.837, 8.443, 8.164], [0.101, 7.117, 12.756], [6.283, 1.078, 8.78], [0.777, 1.049, 6.745], [5.036, 7.949, 13.395], [5.702, 6.305, 5.735], [2.566, 0.364, 11.991], [4.983, 6.643, 10.168], [7.134, 6.383, 6.608], [1.155, 7.023, 11.511], [3.78, 4.45, 5.48], [2.109, 9.531, 5.62], [1.842, 8.138, 6.461], [5.511, 2.351, 8.134], [3.654, 7.858, 14.131], [2.535, 3.349, 7.434], [4.111, 5.93, 6.131], [8.268, 4.177, 10.715], [6.579, 3.515, 7.911], [4.921, 9.702, 16.742], [1.733, 1.608, 11.33], [4.297, 4.514, 11.684], [7.966, 8.102, 14.374], [9.586, 8.015, 9.977], [4.159, 5.885, 7.755], [8.142, 3.76, 7.633], [2.794, 3.078, 9.003], [9.346, 1.324, 10.486], [2.716, 4.389, 11.431], [9.554, 5.812, 13.143], [8.94, 2.442, 7.033], [2.239, 0.499, 6.318], [9.228, 8.556, 6.975], [8.087, 7.658, 6.206], [5.133, 6.892, 8.598], [8.111, 5.044, 6.608], [3.501, 2.99, 6.17], [4.367, 2.756, 9.203], [4.866, 2.257, 6.66], [0.146, 1.349, 11.466], [2.849, 6.98, 5.812], [6.767, 4.768, 10.947], [3.508, 9.333, 8.493], [3.264, 0.193, 7.599], [6.653, 6.576, 8.15], [2.259, 8.384, 8.03], [6.355, 8.422, 14.22], [10.32, 4.881, 14.15], [2.151, 3.002, 12.112], [3.268, 9.47, 11.555], [0.204, 7.961, 6.518], [2.383, 4.385, 9.846], [10.276, 9.205, 10.919], [5.548, 6.591, 12.629], [8.265, 0.158, 11.038], [0.268, 6.904, 10.111], [8.663, 4.085, 9.144], [8.869, 9.319, 11.782], [3.73, 9.761, 10.008], [0.886, 0.774, 14.697], [5.453, 5.608, 11.374], [2.032, 1.831, 9.745], [8.46, 2.586, 11.0], [9.102, 10.183, 6.723], [2.8, 1.732, 5.387], [9.939, 0.973, 8.952], [10.33, 7.97, 24.186], [5.092, 5.757, 15.637], [0.11, 10.028, 18.547], [6.829, 2.722, 24.189], [1.645, 7.627, 21.154], [1.582, 4.015, 24.56], [3.329, 1.247, 22.799], [10.156, 2.381, 19.606], [10.328, 9.222, 22.603], [3.33, 2.721, 24.186], [3.359, 1.781, 20.58], [10.306, 7.109, 20.693], [1.673, 0.564, 20.983], [6.913, 7.296, 20.378], [8.58, 1.576, 24.613], [3.329, 6.498, 22.801], [6.831, 6.497, 22.8], [8.578, 9.265, 24.561], [8.58, 5.385, 23.088], [8.484, 0.546, 20.985], [10.33, 6.499, 22.797], [1.578, 1.574, 24.611], [10.332, 0.602, 20.194], [7.507, 4.353, 16.11], [2.485, 3.137, 19.431], [9.389, 4.194, 19.673], [3.33, 7.971, 24.188], [5.079, 1.575, 24.612], [4.219, 3.74, 14.9], [4.857, 3.66, 17.754], [10.329, 1.248, 22.8], [3.24, 8.716, 19.018], [8.642, 5.716, 20.985], [5.08, 6.825, 24.613], [1.598, 8.737, 17.951], [6.829, 9.22, 22.604], [10.329, 3.972, 22.606], [3.123, 5.917, 19.1], [5.111, 9.764, 19.203], [6.778, 1.649, 20.48], [6.831, 7.97, 24.188], [5.517, 0.837, 15.217], [1.743, 9.721, 16.056], [5.075, 4.016, 24.561], [8.576, 4.017, 24.563], [5.043, 0.392, 20.979], [6.83, 1.248, 22.801], [0.606, 5.261, 20.198], [8.582, 6.824, 24.613], [5.079, 0.134, 23.088], [6.617, 8.561, 18.748], [6.496, 0.732, 18.838], [3.329, 3.971, 22.603], [3.472, 7.178, 20.556], [5.645, 4.476, 19.385], [1.578, 0.135, 23.085], [5.096, 5.734, 20.96], [5.079, 5.385, 23.088], [5.079, 9.265, 24.561], [8.578, 0.136, 23.088], [6.829, 3.97, 22.605], [2.4, 1.369, 16.183], [1.356, 5.519, 18.158], [1.578, 9.266, 24.559], [9.917, 4.778, 17.932], [8.708, 8.237, 20.305], [3.33, 9.22, 22.603], [10.33, 2.721, 24.189], [3.186, 2.688, 17.671], [1.579, 5.385, 23.088], [1.578, 6.825, 24.613], [3.683, 0.944, 18.771], [6.271, 9.905, 10.011], [1.649, 0.466, 15.628], [8.329, 3.556, 16.027], [9.213, 5.06, 11.7], [0.87, 3.192, 15.063], [0.272, 7.397, 18.709], [8.679, 8.56, 17.961], [8.266, 6.63, 13.692], [5.142, 8.291, 20.692], [1.947, 4.07, 16.84], [7.433, 3.395, 19.654], [4.669, 4.744, 15.291], [1.765, 7.072, 16.803], [8.608, 8.305, 15.784], [1.605, 7.69, 14.742], [5.08, 2.887, 20.596], [4.742, 9.137, 12.181], [5.232, 0.02, 15.975], [6.875, 5.952, 18.947], [9.122, 2.706, 15.904]]}, "structure_after_r2SCAN": {"cell_angstrom": [10.5, 10.5, 30.0], "elements": "O O Si O O O O O O O Si O O O Si Si O O Si Si O O Si Si O O Si O Si Si O Si Si Si Si Si O Si Si O Si O Si O O O O O Si O O O O O O Si O O O O O O O Si O O Si O O O O O Hf O O Hf O O O O O Hf Hf Hf O Hf O O O O Hf O O O Hf O O Hf Hf O O O O O O O Hf O O O Hf Hf Hf O O O O O O O O Hf O O O Hf Hf Hf O Hf O Hf O O Hf O O O O Hf Hf Hf O O Ca C C O Ca O Ca O O O O C O O Ca O O C O O", "tags": "01011101001011010000100101111100011100000000010100001111011111011111100021121221221111222221221111221121121221112112212122112112122221121122122111111111111111111111", "positions_angstrom": [[8.918, 8.432, 8.566], [2.208, 8.187, 11.455], [9.775, 1.052, 7.332], [8.596, 9.258, 13.356], [1.92, 5.673, 11.938], [8.158, 8.064, 10.935], [4.837, 8.443, 8.164], [0.067, 7.099, 12.751], [6.283, 1.078, 8.78], [0.777, 1.049, 6.745], [5.011, 7.972, 13.341], [5.702, 6.305, 5.735], [2.532, 0.314, 11.984], [4.971, 6.631, 10.159], [7.134, 6.383, 6.608], [1.111, 6.99, 11.503], [3.78, 4.45, 5.48], [2.109, 9.531, 5.62], [1.842, 8.138, 6.461], [5.511, 2.351, 8.134], [3.576, 7.989, 13.974], [2.535, 3.349, 7.434], [4.111, 5.93, 6.131], [8.24, 4.188, 10.717], [6.579, 3.515, 7.911], [4.502, 9.238, 16.627], [1.739, 1.582, 11.313], [4.27, 4.522, 11.678], [7.898, 8.147, 14.444], [9.546, 8.024, 9.999], [4.159, 5.885, 7.755], [8.142, 3.76, 7.633], [2.794, 3.078, 9.003], [9.344, 1.33, 10.492], [2.692, 4.369, 11.435], [9.486, 5.823, 13.168], [8.94, 2.442, 7.033], [2.239, 0.499, 6.318], [9.228, 8.556, 6.975], [8.087, 7.658, 6.206], [5.133, 6.892, 8.598], [8.111, 5.044, 6.608], [3.501, 2.99, 6.17], [4.367, 2.756, 9.203], [4.866, 2.257, 6.66], [0.151, 1.342, 11.44], [2.849, 6.98, 5.812], [6.723, 4.745, 10.925], [3.508, 9.333, 8.493], [3.264, 0.193, 7.599], [6.653, 6.576, 8.15], [2.259, 8.384, 8.03], [6.289, 8.442, 14.202], [10.195, 4.81, 14.122], [2.176, 2.962, 12.054], [3.24, 9.424, 11.55], [0.204, 7.961, 6.518], [2.38, 4.385, 9.835], [10.246, 9.196, 10.953], [5.527, 6.585, 12.63], [8.262, 0.177, 11.058], [0.208, 6.892, 10.104], [8.663, 4.085, 9.144], [8.841, 9.33, 11.818], [3.689, 9.773, 9.999], [0.201, 0.68, 14.718], [5.428, 5.605, 11.376], [2.041, 1.811, 9.718], [8.46, 2.599, 10.992], [9.102, 10.183, 6.723], [2.8, 1.732, 5.387], [9.939, 0.973, 8.952], [10.068, 7.39, 24.016], [4.004, 5.673, 15.696], [-0.203, 10.054, 18.505], [6.568, 2.142, 24.018], [1.33, 6.852, 21.153], [1.321, 3.436, 24.39], [3.068, 0.667, 22.629], [9.693, 2.36, 19.322], [10.066, 8.642, 22.432], [3.068, 2.141, 24.016], [3.112, 1.216, 20.47], [9.914, 6.747, 20.61], [1.397, 0.098, 20.832], [6.581, 6.706, 20.141], [8.318, 0.997, 24.443], [3.068, 5.918, 22.631], [6.569, 5.917, 22.63], [8.316, 8.686, 24.39], [8.318, 4.805, 22.918], [8.307, 0.169, 20.787], [10.069, 5.92, 22.627], [1.317, 0.995, 24.441], [10.104, 0.693, 20.106], [6.499, 4.268, 15.508], [2.108, 2.598, 19.489], [8.716, 4.085, 19.082], [3.068, 7.391, 24.018], [4.818, 0.995, 24.442], [3.553, 3.641, 14.646], [4.46, 3.214, 17.606], [10.067, 0.668, 22.63], [2.842, 8.319, 19.029], [8.29, 5.297, 20.83], [4.819, 6.245, 24.442], [1.218, 8.685, 17.945], [6.567, 8.641, 22.434], [10.067, 3.392, 22.436], [2.672, 5.52, 18.96], [4.786, 9.163, 19.056], [6.509, 1.062, 20.327], [6.569, 7.39, 24.017], [5.031, 0.569, 15.297], [1.245, 9.59, 15.927], [4.814, 3.436, 24.391], [8.314, 3.437, 24.392], [4.785, -0.159, 20.796], [6.568, 0.668, 22.631], [-0.03, 5.009, 19.699], [8.32, 6.245, 24.443], [4.818, -0.445, 22.918], [6.151, 7.817, 18.466], [6.359, -0.021, 18.717], [3.068, 3.391, 22.432], [3.138, 6.685, 20.445], [5.351, 3.866, 19.234], [1.317, -0.444, 22.915], [4.834, 5.216, 20.704], [4.818, 4.806, 22.918], [4.817, 8.685, 24.391], [8.316, -0.444, 22.917], [6.568, 3.39, 22.434], [1.58, 1.256, 16.33], [0.938, 5.437, 17.934], [1.316, 8.686, 24.388], [9.541, 4.518, 17.329], [8.257, 7.823, 20.167], [3.068, 8.64, 22.433], [10.068, 2.141, 24.018], [2.715, 2.367, 17.676], [1.317, 4.806, 22.918], [1.317, 6.245, 24.443], [3.39, 0.493, 18.586], [6.205, 9.986, 10.144], [0.978, 0.345, 15.622], [7.251, 3.396, 15.527], [9.131, 5.118, 11.691], [-0.066, 3.159, 15.648], [-0.017, 7.381, 18.732], [8.128, 8.873, 18.093], [8.24, 6.685, 13.745], [4.869, 7.768, 20.562], [1.665, 3.894, 16.858], [7.064, 2.731, 19.347], [3.78, 4.645, 15.204], [1.411, 7.05, 16.731], [8.415, 8.393, 15.884], [1.549, 7.64, 14.713], [4.83, 2.336, 20.459], [4.77, 9.124, 12.077], [4.779, -0.341, 15.964], [6.818, 5.187, 18.756], [8.007, 2.502, 15.514]]}, "run_times": ["melt and quench of 2 cells with the learned potential PET-MAD, 64 runs (164 atoms): 2,156 to 4,932 s each on 4 vCPUs (AMD EPYC, Intel Xeon).", "r²SCAN relaxation, 125 runs (164 atoms): 141 to 1,114 s each on 16 vCPUs (AMD EPYC, Intel Xeon).", "HSE06 single point, 4 runs (164 atoms): 451 to 696 s each on 16 vCPUs (AMD EPYC)."]}